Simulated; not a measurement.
{"formula": "ScRh6Si4", "space_group": "P-6m2", "property": "relaxed structure and formation energy", "method": {"name": "r²SCAN", "program": "dft", "known_error": "On alloys and other crystals with few anions or none in our tests, it missed measured formation enthalpies by 0.05 eV per atom and volumes by 1.5% on average. Its competing phases and elements may have used any of our builds. Put on one zero, their energies agreed within 0.13 meV per atom in nine of ten, but about one magnetic run in fifty ended in another state."}, "notes": ["A learned potential took the relaxation's first steps, and DFT finished it. No distortion of lower symmetry was looked for, except any that an order of spins or orbitals brings, so the crystal may be unstable against one.", "The hull is built from a list of measured and predicted phases of these elements, in the same method. Most of those were relaxed by a learned potential and then loosely by DFT, which in a few left the potential's cell as it was.", "In our tests the cohesive energies of 22 transition metals missed by 0.4 eV per atom on average, and a compound carries its elements' errors in proportion.", "The states at the Fermi level are averaged over about 0.1 eV.", "A label such as Rh1 counts that element's sites, in the structure's order.", "The formation energy is relative to hcp Sc (ferromagnetic in r²SCAN, unlike the real metal; the moments lower that metal by about 40 meV per Sc atom), fcc Rh and diamond Si.", "Our list of phases has no other structure of this formula, so none was compared."], "structure": {"cell": {"a": 6.957, "c": 3.691}, "sites": [["Sc", "1a", 0, 0, 0], ["Rh", "3j", 0.5332, 0.4668, 0], ["Rh", "3k", 0.1959, 0.8041, 0.5], ["Si", "1c", "1/3", "2/3", 0], ["Si", "3k", 0.8024, 0.1976, 0.5]], "relaxed_in": "r²SCAN", "before_relaxation": {"source": "a calculated one from the Open Quantum Materials Database", "space_group": "P-6m2", "cell": {"a": 7.027, "c": 3.711}, "sites": [["Sc", "1a", 0, 0, 0], ["Rh", "3j", 0.5335, 0.4665, 0], ["Rh", "3k", 0.1954, 0.8046, 0.5], ["Si", "1c", "1/3", "2/3", 0], ["Si", "3k", 0.8029, 0.1971, 0.5]]}}, "values": {"formation_energy_eV_per_atom": -0.996, "energy_above_hull_meV_per_atom": 0, "cohesive_energy_eV_per_atom": 6.03, "band_gap_eV": 0.0, "states_at_fermi_level_per_eV_per_atom": 0.33, "unenhanced_sommerfeld_coefficient_mJ_per_K2_per_mol_of_atoms": 0.78, "density_g_per_cm3": 8.31, "volume_Å3_per_atom": 14.07, "magnetic_order": "none", "dimensions_of_bonding": 3, "is_polar": false, "nearest_neighbours_Å": {"Rh–Si": 2.37, "Sc–Rh": 3.0}, "neighbours": {"Sc": "6 Rh at 3.00 Å, 6 Si at 3.01 Å and 2 Sc at 3.69 Å [6 more Rh at 3.50 Å]", "Rh1": "5 Si (1 at 2.41 and 4 at 2.46 Å) and 6 Rh (2 at 2.79 and 4 at 2.82 Å)", "Rh2": "4 Si (2 at 2.37 and 2 at 2.48 Å), 6 Rh (4 at 2.82 and 2 at 2.87 Å) and 2 Sc at 3.00 Å [distorted cuboctahedron]", "Si1": "9 Rh (3 at 2.41 and 6 at 2.48 Å) [tricapped trigonal prism]", "Si2": "6 Rh (2 at 2.37 and 4 at 2.46 Å), 2 Si at 2.83 Å and 2 Sc at 3.01 Å"}, "lowest_mixture_of_other_formulas": [{"formula": "Rh3Si2", "space_group": "P-3m1", "share_of_atoms": 0.455, "formation_energy_eV_per_atom": -0.858, "structure_is_from": "the Materials Project"}, {"formula": "ScRh4Si2", "space_group": "Pnma", "share_of_atoms": 0.318, "formation_energy_eV_per_atom": -1.029, "structure_is_from": "OQMD"}, {"formula": "ScRh2Si2", "space_group": "I4/mmm", "share_of_atoms": 0.227, "formation_energy_eV_per_atom": -1.088, "structure_is_by_analogy": true}], "energy_above_that_mixture_meV_per_atom": -31}, "notes_on_the_results": {"notes": ["The relaxed crystal is itself among the listed phases, one from OQMD.", "No lower state came from starting with parallel spins."]}, "run_times": {"relaxation_and_ground_state": ["The learned potential PET-MAD, first guess at the structure, which DFT may not use (11 atoms): 17 s on 4 vCPUs (AMD EPYC).", "r²SCAN single point, 5 runs (11 atoms): from 10 s (250 k-points, light settings) to 19 s (637 k-points) on 4 vCPUs (AMD EPYC), summing to 76 s.", "r²SCAN relaxation (11 atoms, 270 k-points, 4 steps): 22 s on 4 vCPUs (AMD EPYC).", "r²SCAN relaxation (11 atoms, 637 k-points, 4 steps): 12 s on 16 vCPUs (AMD EPYC).", "r²SCAN single point with band energies (11 atoms, 396 k-points, bands at 148 k-points): 13 s on 16 vCPUs (AMD EPYC).", "Together these used 14 vCPU-minutes."]}}